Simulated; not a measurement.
{"formula": "Gd3Ga5O12", "space_group": "Ia-3d", "property": "sound speeds, the Debye temperature, and rough estimates of the thermal conductivity", "method": {"name": "Christoffel's equation for sound, starting from the crystal as relaxed in PBEsol", "program": "dft", "run_in": "PBEsol", "by_quantity": ["Debye temperature, longitudinal speed of sound, transverse speed of sound: PBEsol, from the elastic constants"], "in_general": "The elastic constants, from strained cells in the ground state's own method, give the speeds and the Debye temperature. Cahill's model gives the conductivity of a glass, and Slack's formula a rough one for the crystal, with no scattering calculated and the anharmonicity guessed from Poisson's ratio. In our test on 51 measured crystals, with r²SCAN's elastic constants, Slack's was typically off by a factor of 2.6, either way. The ground state's own program gives the stresses. Our own scripts fit the elastic constants to them, and apply the published formulas."}, "values": {"longitudinal_sound_speed_of_a_polycrystal_in_km/s": 6.2, "shear_sound_speed_of_a_polycrystal_in_km/s": 3.36, "Debye_mean_of_the_sound_speeds_in_km/s": 3.75, "highest_sound_speed_in_any_direction_in_km/s": 6.23, "lowest_sound_speed_in_any_direction_in_km/s": 3.28, "acoustic_impedance_of_a_polycrystal_in_MRayl": 44.2, "Debye_temperature_from_the_elastic_constants_in_K": 490, "least_lattice_thermal_conductivity_at_300_K_by_Cahill's_model_in_W/(m_K)": 1.17, "lattice_thermal_conductivity_at_300_K_by_Slack's_formula_in_W/(m_K)": 2.6}, "structure": {"cell": {"a": 12.349}, "sites": [["Gd", "24c", 0.125, 0, 0.25], ["Ga", "16a", 0, 0, 0], ["Ga", "24d", 0.375, 0, 0.25], ["O", "96h", 0.028, 0.055, 0.6495]], "relaxed_in": "PBEsol", "starting_structure": "a measured one from the Crystallography Open Database"}, "notes_on_the_results": {"notes": ["Sound, from the elastic constants by the DFT code's PBEsol: in a polycrystal 6.20 km/s lengthwise and 3.36 in shear, from a bulk modulus of 167 GPa, a shear modulus of 80.5 GPa and a density of 7.14 g/cm³. Its acoustic impedance is 44.2 MRayl.", "The three waves' speeds in km/s are 6.14, 3.41 and 3.41 along a. Over all directions they range from 3.28 to 6.23.", "Debye temperature: 490 K, from a mean speed of 3.75 km/s, which is over the single crystal's directions and weights the slowest waves most.", "Cahill's model gives 1.17 W/(m K) at 300 K for the conductivity that its lattice would have as a glass, which is roughly the least that it could have.", "Slack's formula gives 2.6 W/(m K) at 300 K, for 80 atoms in the primitive cell and a Grüneisen parameter of 1.72, which is only guessed from Poisson's ratio, 0.29. No scattering of phonons was calculated."]}, "run_times": {"this_calculation": ["PBEsol relaxation in a fixed cell for the elastic constants, 5 runs (80 atoms, 3×3×3 k-mesh, spin-polarised): from 5.3 min (3 steps) to 17 min (5 steps) on 16 vCPUs (AMD EPYC), summing to 61 min."]}}